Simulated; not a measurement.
{"subject": "Segregation of Re to the coincidence interface of Mo(110) with Ti-terminated TiN(111)", "series": ["Guests at the coincidence interface of Mo(110) with Ti-terminated TiN(111), in which the guest changes", "Re at the interfaces of Mo (bcc), in which the other material or the faces that meet changes"], "method": "Plane-wave PAW r²SCAN, at a cutoff of 510 eV, with no spin–orbit coupling, zero-point energy or entropy. The periodic cell has 175 sites and one guest for every 0.98 nm² of the interface, 7.7 Å from its images. Its size is fixed, and its second interface, whose atoms are held, is 13.5 Å away across the Mo. The learned potential PET-MAD proposed forms at the interface from 43 starts. r²SCAN relaxed 10 of those forms, mostly the likeliest to be lowest. The perfect crystal, in a cell of 128 sites, was searched likewise. The starts had the guest both on sites and in holes, and an atom that it replaces goes to the perfect crystal. A guest beside a vacancy wasn't tried, and a large one may lie lower there. Nor was it tried on the sites of the TiN or inside that, where it may lie lower. Relaxations ran to 0.015 eV/Å, looser than the program's default, on 4 k-points with a Gaussian smearing of 0.25 eV. Each energy is a single point on 24 k-points, at a smearing of 0.15 eV, with a search for lower electronic states, extrapolated to no smearing. In those the program solves a few k-points and interpolates to the rest, which isn't its default, and the search's trials take a coarser mesh. The other cells' meshes are about as dense. The other methods are such single points on r²SCAN's lowest structures, scaled to their own volume of Mo: PBEsol (480 eV, lengths × 0.9932) and RPBE (480 eV, lengths × 1.008). Neighbours are an element's atoms up to 1.25 times as far as its nearest. A segregation energy is a form's energy less that of the guest's lowest form in the perfect crystal, so a negative one means that the interface binds it. Whether the guest would dissolve or precipitate isn't tested.", "known_errors": "In our tests on 6 cases at interfaces, twice the area moved the lowest segregation energy by 0.04 eV on average (8% of the mean size, and at most 0.11 eV), and the change in the work of separation by 0.07 eV on average (8% of the mean size, and at most 0.18 eV). Harder searches on other potentials found a form over 0.05 eV lower, in the bulk or at the interface, in none of 20 random cases, and on the faces in 4 of 20. None of those tests had a compound wire or SiO2. ", "lab_check": "Too few measurements could be compared to pass or fail our segregation energies at interfaces. Against the only one, a loosely measured enthalpy at Al's interface with Al₂O₃, r²SCAN bound the guest too weakly, by 57% of the measured size.", "clean_interface": {"method": "r²SCAN", "surface_cells_of_wire_and_partner": [14, 13], "angle_between_their_shortest_lattice_vectors_deg": 0.8, "wire_strain_percent": 0, "partner_principal_strains_percent": [0.2, -2.7], "wire_thickness_A": 13.5, "partner_thickness_A": 9.7, "wire_atoms_in_a_full_layer": 14, "wire_atoms_added_at_the_interface": 0, "wires_outer_layers": [{"atoms": 14, "spacing_from_the_partners_first_layer_A": 2.35}], "pairs_across_the_interface": {"Mo-N": {"shortest_A": 3.59}, "Mo-Ti": {"shortest_A": 2.71, "within_3.77_A": {"pairs_per_nm2": 51.9, "mean_A": 3.07}}}, "work_of_separation_J_m2": 5.09, "work_of_parting_one_layer_within_the_wire_J_m2": 6.05, "found_by": "learned potentials' searches over translations and the number of the wire's atoms, with the lowest forms relaxed in r²SCAN. The orientation and termination were chosen, and the interface was kept sharp."}, "in_the_perfect_crystal": [{"form": "in place of Mo", "r²SCAN": {"site_without_the_guest": {"neighbours": "14 Mo at a mean 2.91 Å", "Voronoi_volume_A3": 15.6}, "guest_to_neighbours_A": {"Mo": [2.72, 2.72, 2.72, 2.73, 2.73, 2.73, 2.73, 2.73, 3.14, 3.14, 3.14, 3.14, 3.14, 3.14]}, "guest_Voronoi_volume_A3": 15.6, "largest_move_of_the_host_A": 0.01, "guest_Bader_charge_e": -0.83}}], "at_the_interface": [{"form": "in place of Mo, 1.2 Å from the plane", "such_places_per_nm2": 1.02, "r²SCAN": {"site_without_the_guest": {"neighbours": "10 Mo at a mean 2.89 Å and 3 Ti at a mean 2.92 Å", "Voronoi_volume_A3": 16.1}, "guest_to_neighbours_A": {"Mo": [2.67, 2.71, 2.72, 2.74, 2.74, 2.75, 3.09, 3.13, 3.14, 3.15], "Ti": [2.71, 2.89, 3.08]}, "guest_Voronoi_volume_A3": 15.9, "largest_move_of_the_host_A": 0.02, "guest_Bader_charge_e": -1.25, "segregation_energy_eV": -0.32}}, {"form": "in place of Mo, 1.2 Å from the plane", "such_places_per_nm2": 1.02, "r²SCAN": {"site_without_the_guest": {"neighbours": "10 Mo at a mean 2.89 Å and 3 Ti at a mean 2.92 Å", "Voronoi_volume_A3": 16.0}, "guest_to_neighbours_A": {"Mo": [2.69, 2.71, 2.72, 2.74, 2.74, 2.75, 3.08, 3.12, 3.14, 3.15], "Ti": [2.71, 2.81, 3.16]}, "guest_Voronoi_volume_A3": 15.8, "largest_move_of_the_host_A": 0.02, "guest_Bader_charge_e": -1.26, "segregation_energy_eV": -0.32}}, {"form": "in place of Mo, 1.2 Å from the plane", "such_places_per_nm2": 1.02, "r²SCAN": {"site_without_the_guest": {"neighbours": "10 Mo at a mean 2.89 Å and 3 Ti at a mean 2.92 Å", "Voronoi_volume_A3": 16.2}, "guest_to_neighbours_A": {"Mo": [2.67, 2.71, 2.71, 2.73, 2.75, 2.75, 3.11, 3.13, 3.14, 3.16], "Ti": [2.72, 2.99, 3.0]}, "guest_Voronoi_volume_A3": 16.0, "largest_move_of_the_host_A": 0.03, "guest_Bader_charge_e": -1.23, "segregation_energy_eV": -0.31}}, {"form": "in place of Mo, 1.2 Å from the plane", "such_places_per_nm2": 1.02, "r²SCAN": {"site_without_the_guest": {"neighbours": "10 Mo at a mean 2.90 Å and 3 Ti at a mean 2.94 Å", "Voronoi_volume_A3": 16.3}, "guest_to_neighbours_A": {"Mo": [2.67, 2.7, 2.72, 2.72, 2.75, 2.76, 3.13, 3.13, 3.15, 3.18], "Ti": [2.74, 2.91, 3.11]}, "guest_Voronoi_volume_A3": 16.1, "largest_move_of_the_host_A": 0.03, "guest_Bader_charge_e": -1.22, "segregation_energy_eV": -0.29}}, {"form": "in place of Mo, 1.2 Å from the plane", "such_places_per_nm2": 1.02, "r²SCAN": {"site_without_the_guest": {"neighbours": "10 Mo at a mean 2.89 Å, 3 Ti at a mean 2.97 Å and 3 N at a mean 4.15 Å", "Voronoi_volume_A3": 16.2}, "guest_to_neighbours_A": {"Mo": [2.67, 2.68, 2.68, 2.7, 2.73, 2.74, 3.11, 3.12, 3.17, 3.22], "Ti": [2.71, 3.04, 3.11], "N": [3.61, 4.33, 4.48]}, "guest_Voronoi_volume_A3": 16.0, "largest_move_of_the_host_A": 0.03, "guest_Bader_charge_e": -1.17, "segregation_energy_eV": -0.29}}, {"form": "in place of Mo, 1.2 Å from the plane", "such_places_per_nm2": 1.02, "r²SCAN": {"site_without_the_guest": {"neighbours": "10 Mo at a mean 2.89 Å, 3 Ti at a mean 2.96 Å and 3 N at a mean 4.14 Å", "Voronoi_volume_A3": 16.1}, "guest_to_neighbours_A": {"Mo": [2.67, 2.68, 2.7, 2.7, 2.73, 2.74, 3.12, 3.13, 3.14, 3.21], "Ti": [2.7, 2.98, 3.13], "N": [3.6, 4.4, 4.42]}, "guest_Voronoi_volume_A3": 15.9, "largest_move_of_the_host_A": 0.03, "guest_Bader_charge_e": -1.19, "segregation_energy_eV": -0.28}}, {"form": "in place of Mo, 1.2 Å from the plane (the roomiest site)", "such_places_per_nm2": 1.02, "r²SCAN": {"site_without_the_guest": {"neighbours": "10 Mo at a mean 2.91 Å, 3 Ti at a mean 2.97 Å and 3 N at a mean 3.97 Å", "Voronoi_volume_A3": 16.5}, "guest_to_neighbours_A": {"Mo": [2.7, 2.7, 2.71, 2.73, 2.74, 2.77, 3.13, 3.16, 3.16, 3.2], "Ti": [2.77, 2.82, 3.27], "N": [3.68, 4.09, 4.11]}, "guest_Voronoi_volume_A3": 16.3, "largest_move_of_the_host_A": 0.03, "guest_Bader_charge_e": -1.21, "segregation_energy_eV": -0.27}}, {"form": "in place of Mo, 3.4 Å from the plane (the tightest site)", "such_places_per_nm2": 1.02, "r²SCAN": {"site_without_the_guest": {"neighbours": "14 Mo at a mean 2.90 Å", "Voronoi_volume_A3": 15.5}, "guest_to_neighbours_A": {"Mo": [2.67, 2.71, 2.71, 2.72, 2.73, 2.73, 2.73, 2.76, 3.12, 3.13, 3.13, 3.13, 3.14, 3.14]}, "guest_Voronoi_volume_A3": 15.5, "largest_move_of_the_host_A": 0.02, "guest_Bader_charge_e": -0.79, "segregation_energy_eV": -0.07}}], "lowest_form": {"segregation_energy_eV": {"r²SCAN": -0.32, "PBEsol": -0.3, "RPBE": -0.3}, "agreement": "The methods agree on the sign. In r²SCAN, PBEsol and RPBE the interface binds the guest. They span 0.02 eV, or 6% of the largest."}, "structure": {"about": "The lowest form at the interface, relaxed in r²SCAN, in Å, from the guest outwards. The interface is normal to z.", "cell": [[7.276, 2.573, 0.0], [-1.819, 12.863, 0.0], [1.408, 1.398, 23.122]], "atoms": "Re 0.00 0.00 0.00; Mo -0.85 -1.26 -2.20; Mo 0.99 -2.52 0.02; Ti 0.14 1.38 2.33; Mo -2.72 0.00 -0.01; Mo -0.90 2.58 -0.01; Mo 2.74 0.02 0.01; Mo 0.95 1.32 -2.21; Ti -1.25 -1.17 2.32; Ti 1.65 -1.18 2.32; Mo -1.76 -2.54 0.01; Mo -1.77 1.32 -2.22; Mo 1.81 2.57 -0.01; Mo 1.88 -1.25 -2.20; N -1.36 0.55 3.51; N 1.59 0.55 3.51; Ti -2.84 1.39 2.37; N 0.16 -2.03 3.52; Ti 3.10 1.39 2.34; Mo -3.59 -1.25 -2.20; Mo 0.07 -3.82 -2.20; Ti 0.17 -3.76 2.33; Mo 0.06 0.04 -4.44; Mo -3.62 2.60 0.00; Mo 0.06 3.90 -2.26; Mo 3.76 -2.51 0.01; N 0.00 3.11 3.52; Ti 0.10 -0.31 4.73; Ti 1.47 3.95 2.36; Ti -1.52 3.93 2.36; N -2.76 -2.03 3.52; N 3.08 -2.04 3.53; Mo -0.76 -5.07 0.01; Mo -2.66 -3.82 -2.19; Mo -2.66 0.04 -4.44; Mo 0.97 -2.53 -4.43; Ti -2.73 -3.76 2.33; Mo 2.80 -3.81 -2.21; Mo -0.84 2.61 -4.45; Mo -2.66 3.90 -2.25; Mo 2.79 0.04 -4.43; Mo 0.96 5.19 -0.02; Mo 2.78 3.89 -2.24; Ti 3.07 -3.77 2.33; Mo -1.76 -2.54 -4.43; Mo 1.97 -5.07 -0.01; Ti -1.45 2.25 4.74; Ti 1.50 2.26 4.73; Mo -1.73 5.21 -0.04; Mo 1.89 2.61 -4.45; Ti -2.83 -0.31 4.74; N 2.97 3.12 3.52; N -2.96 3.11 3.53; Ti 3.03 -0.32 4.73; Ti -1.31 -2.89 4.73; Ti 1.61 -2.90 4.73; N -1.28 -4.62 3.53; N 1.64 -4.63 3.54; N 0.04 1.38 5.99; N -1.34 -1.19 5.98; Mo -3.57 2.61 -4.46; N 1.60 -1.19 5.98; Mo 3.70 -2.53 -4.43; Ti -0.08 4.82 4.74; N -2.91 1.38 5.99; N 1.35 5.67 3.53; Mo -0.84 -5.11 -4.44; N 2.99 1.38 5.99; Mo -0.84 -1.25 -6.67; Mo 0.99 -6.39 -2.23; N -1.59 5.66 3.53; Mo 0.97 1.32 -6.67; Ti -1.30 -6.35 2.34; Mo 0.97 5.18 -4.46; Ti -0.18 6.51 2.35; Mo -1.74 -6.38 -2.22; Mo 1.89 -5.11 -4.45; Mo -1.76 1.32 -6.68; Mo 1.89 -1.25 -6.67; Mo -1.76 5.19 -4.46; N 0.18 -3.76 5.99; Mo 1.90 6.47 -2.25; Ti 4.54 -2.90 4.73; Ti 0.19 -5.48 4.73; N 1.42 3.95 6.00; N -1.53 3.95 6.00; Ti 2.88 4.82 4.74; Ti -3.02 4.81 4.74; Ti -1.42 0.52 7.24; N 4.57 -4.63 3.54; Ti 1.54 0.52 7.25; Ti 2.78 6.51 2.36; Ti 0.15 -2.04 7.25; N -2.75 -3.76 5.99; Mo -3.57 -1.25 -6.67; Mo 0.06 -3.82 -6.68; N 3.11 -3.76 5.99; Mo 0.07 3.90 -6.69; Ti -0.04 3.08 7.25; Ti -2.79 -2.05 7.25; Mo -2.59 -7.64 -0.03; Mo -2.67 -3.82 -6.67; Ti 3.09 -2.04 7.26; Mo 2.79 -3.82 -6.68; Mo -2.66 3.90 -6.69; Mo 2.79 3.90 -6.69; Ti 2.91 3.08 7.25; Ti -2.98 3.08 7.25; N 0.10 -0.33 8.45; Ti -1.25 -4.62 7.26; Ti 1.68 -4.62 7.26; N -1.24 -6.34 6.00; N -0.13 6.53 6.00; Ti 1.31 7.38 4.73; N 1.45 2.23 8.47; Mo 0.07 0.04 -8.87; N -1.51 2.22 8.47; N -2.86 -0.34 8.46; N 3.06 -0.33 8.45; N -1.28 -2.90 8.45; N 1.65 -2.90 8.45; Mo -2.66 -7.68 -4.45; Mo -2.65 0.04 -8.89; Mo 0.96 -2.54 -8.89; Ti 1.36 5.65 7.25; Mo 2.79 0.04 -8.87; N 2.80 6.53 6.00; Mo 0.97 -6.39 -6.69; Mo -0.83 2.61 -8.91; Ti -1.57 5.66 7.25; Mo -1.77 -2.54 -8.88; Mo -1.76 -6.39 -6.69; Mo 1.90 2.61 -8.90; Mo 1.89 6.47 -6.70; Ti -0.02 1.39 9.63; N -0.12 4.79 8.47; Ti 4.60 -4.63 7.26; Ti -1.33 -1.17 9.63; Ti 1.64 -1.17 9.64; Mo -3.56 2.62 -8.92; N 4.57 -2.90 8.45; N 0.21 -5.48 8.45; N 2.82 4.79 8.47; Ti 2.96 1.40 9.63; Ti -2.99 1.38 9.63; N -3.04 4.80 8.46; Mo -0.86 -5.11 -8.91; Ti 0.23 -3.75 9.65; Mo 0.98 5.19 -8.93; Mo 1.87 -5.11 -8.92; Mo -1.76 5.19 -8.93; Ti 1.32 3.95 9.64; Ti -1.62 3.95 9.65; Ti 4.58 -1.17 9.65; Ti 3.13 -3.76 9.66; Mo -3.59 -5.12 -8.90; Mo -0.82 -1.25 -11.12; Mo 1.03 1.35 -11.13; N 1.31 7.38 8.46; Mo 1.87 -1.27 -11.10; Mo -1.69 1.36 -11.12; Ti -1.25 -6.34 9.66; Ti -0.17 6.52 9.66; Mo -3.52 -1.24 -11.13; Mo -0.02 -3.86 -11.11; Mo 0.13 3.93 -11.13; Ti 2.74 6.52 9.66; Mo -4.41 1.37 -11.12; Mo -2.72 -3.86 -11.09; Mo -2.67 -7.68 -8.93; Mo 2.71 -3.85 -11.13; Mo -2.62 3.92 -11.14; Mo 0.94 -6.40 -11.15; Mo -1.82 -6.41 -11.14; Mo 1.89 6.48 -11.15"}, "run_times": ["relaxations with the learned potential PET-MAD, which propose the guest's sites, 2 runs (128 to 175 atoms): 66 to 229 s each on 16 vCPUs (AMD EPYC).", "r²SCAN relaxation, 16 runs (128 to 175 atoms): 151 to 1,333 s each on 8 vCPUs (AMD EPYC, Intel Xeon).", "r²SCAN single point, with a search for lower electronic states, in the DFT code, 6 runs (128 to 175 atoms): 35 to 60 s each on one H200.", "PBEsol stresses of the perfect crystal, for its lattice, in the DFT code (1 atoms): 5 s on 16 vCPUs (AMD EPYC).", "PBEsol single point, with a search for lower electronic states, in the DFT code, 2 runs (128 to 175 atoms): 26 to 33 s each on one H200.", "PBEsol single point, with a search for lower electronic states, in the DFT code (128 atoms): 269 s on 16 vCPUs (AMD EPYC).", "RPBE stresses of the perfect crystal, for its lattice, in the DFT code (1 atoms): 4 s on 16 vCPUs (AMD EPYC).", "RPBE single point, with a search for lower electronic states, in the DFT code, 2 runs (128 to 175 atoms): 18 to 27 s each on one H200.", "RPBE single point, with a search for lower electronic states, in the DFT code (128 atoms): 164 s on 16 vCPUs (AMD EPYC).", "r²SCAN single point, with a search for lower electronic states, in the DFT code, 5 runs (175 atoms): 889 to 1,690 s each on 16 vCPUs (AMD EPYC, Intel Xeon).", "PBEsol single point, with a search for lower electronic states, in the DFT code (175 atoms): 31 s on one H100.", "RPBE single point, with a search for lower electronic states, in the DFT code (175 atoms): 31 s on one H100."]}